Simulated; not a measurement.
{"formula": "CuCdAlS3", "space_group": "Cm", "property": "surface energy and band edges", "of": {"face": "(1 0 0)", "terminations": ["Cu, with S at 0.10 Å beneath it as cut", "CdS, with Al at 1.99 Å beneath it as cut"]}, "method": {"name": "r²SCAN on a slab", "program": "dft"}, "notes": ["The cut breaks 4.7 Cd–S (2.51 Å) and 4.7 Cu–S (2.33 Å) bonds per nm², for the two new faces together.", "The slab's two sides differ, so its energy and stress are their means, and any pair of numbers is in the order of the terminations.", "The slab is bare and stoichiometric. A learned potential (PET-OMat) chose its cut.", "The remaining notes are on the crystal's structure and ground state.", "r²SCAN puts Cu's and Ag's filled d levels too high, so such a compound's gap is typically 0.6 to 1.1 eV too narrow, and can close."], "caution": "Some of these results are doubtful; see the notes after them.", "structure": {"cell": {"a": 12.811, "b": 3.834, "c": 5.531, "beta": 115.36}, "sites": [["Cu", "2a", 0, 0, 0], ["Cd", "2a", 0.331, 0, 0.3161], ["Al", "2a", 0.6573, 0, 0.632], ["S", "2a", 0.1497, 0, 0.8632], ["S", "2a", 0.5083, 0, 0.2315], ["S", "2a", 0.8283, 0, 0.6111]], "relaxed_in": "r²SCAN", "starting_structure": "a calculated one, made by putting other elements into a structure from the Materials Project or the Crystallography Open Database and relaxing it with the learned potential PET-OMat", "slab": {"atoms": 24, "thickness_A": 23.2, "surface_cell": {"a": 3.83, "b": 5.53, "gamma": 90.0}}}, "values": {"mean_surface_energy_J_per_m2": null, "ionisation_energy_eV": null, "electron_affinity_eV": null}, "ground_state": {"method": "r²SCAN", "program": "dft", "energy_above_hull_meV_per_atom": 28, "magnetic_order": "none"}, "notes_on_the_results": {"notes": ["As cut, the slab has an electric field inside, from a polar cut or from charge that passes between its sides, and it wasn't relaxed. Another termination of this face needn't have one. Such a field tilts a slab's levels, and makes its energy depend on its thickness. So its figures are unreliable, and none is given as a value."], "on_the_method": {"known_error": "None applies, since it gives no value."}}, "run_times": {"this_property": ["The learned potential PET-OMat, first guess at the structure, which DFT may not use (6 atoms): 15 s on 4 vCPUs (AMD EPYC).", "The learned potential PET-OMat, screening and relaxations of candidate slabs, 5 runs (at most 128 atoms): from 47 s (1 face) to 2.4 min (14 faces) on 16 vCPUs, summing to 6.2 min.", "r²SCAN relaxation in a fixed cell, 2 runs (6 k-points, cell with vacuum, 6 steps): 31 s (36 atoms) and 40 s (54 atoms) on 16 vCPUs (AMD EPYC).", "r²SCAN single point, 19 runs: from 23 s (36 atoms, 8 k-points, cell with vacuum) to 5.6 min (72 atoms, 54 k-points, cell with vacuum) on 16 vCPUs (AMD EPYC), summing to 30 min.", "r²SCAN single point, 9 runs: from 11 s (6 atoms, 104 k-points) to 51 s (24 atoms, 24 k-points, cell with vacuum) on 4 vCPUs (AMD EPYC), summing to 3.2 min.", "r²SCAN single point with band energies (54 atoms, 8 k-points, bands at 22 k-points, cell with vacuum): 90 s on 16 vCPUs (AMD EPYC).", "r²SCAN single point with band energies, 2 runs (6 atoms, bands at 1 k-point): 8 s (72 k-points) and 11 s (135 k-points) on 4 vCPUs (AMD EPYC).", "HSE06 single point with band energies (6 atoms, 135 k-points, bands at 1 k-point): 24 s on 16 vCPUs (AMD EPYC).", "HSE06 single point (36 atoms, 6 k-points, cell with vacuum): 11 min on 16 vCPUs (AMD EPYC).", "Together these used 14 vCPU-hours.", "These runs were for 7 cuts of its faces together."]}}